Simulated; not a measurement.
{"series": "The ions of RuMe₄₋ₙClₙ, in the gas", "what_changes": "the number of Me ligands that Cl replaces, n", "about": "These values are gathered from the members' own records, and the series may have further members that aren't given here. A pair of members is compared in the methods that have both. The methods disagree on it if two put it in opposite orders, each by more than any stated margin, and it's otherwise too close to tell if one is within that margin. Signs are counted likewise. A percentage is null where the mean size is within the margin. Agreement between methods doesn't show that they're right.", "quantities": [{"quantity": "the vertical ionisation energy, in eV", "methods_and_checks": ["Single points in PySCF, in a triple-zeta basis with diffuse functions (quadruple zeta for CCSD(T)), on ωB97X-D3(BJ) structures, with a shared spin–orbit shift and, unless the value is vertical, zero-point energy. A member may never have been made. The check that follows covers only the members that are marked as within it. On 24 measured vertical ionisation energies of transition metals' compounds (d⁰ and d¹⁰ halides and oxides, metallocenes and two carbonyls), ωB97M-V is off by a mean of 0.22 eV (2.3%), which passes the limit of 5% that was set beforehand, as do its trends."], "members": [{"member": "RuMe4", "ωB97M-V": 7.57, "PBE0-D3(BJ)": 7.37, "r²SCAN-D4": 7.25, "B2GP-PLYP-D3(BJ)": 7.46, "CCSD(T)": 7.55}, {"member": "RuMeCl3", "note": "The methods disagree on the spin of RuMeCl3: the triplet is lower in r²SCAN-D4, by up to 0.02 eV. The relaxed RuMeCl3 is taken as the singlet in every method.", "ωB97M-V": 9.34, "PBE0-D3(BJ)": 9.04, "r²SCAN-D4": 8.74, "B2GP-PLYP-D3(BJ)": 8.97, "CCSD(T)": 9.14}, {"member": "RuCl4", "note": "The methods disagree on the spin of RuCl4: the quintet is lower in r²SCAN-D4, by up to 0.03 eV. The relaxed RuCl4 is taken as the singlet in every method.", "ωB97M-V": 9.9, "PBE0-D3(BJ)": 9.56, "r²SCAN-D4": 9.2, "B2GP-PLYP-D3(BJ)": 9.33, "CCSD(T)": 9.6}], "agreement": {"margin": 0.05, "all methods": {"on_each_member's_sign": {"agree": 3, "disagree": 0}, "on_each_pair's_order": {"agree": 3, "disagree": 0}}, "PBE0-D3(BJ) against ωB97M-V": {"on_each_member's_sign": {"agree": 3, "disagree": 0}, "on_each_pair's_order": {"agree": 3, "disagree": 0}, "mean_difference": -0.28, "mean_absolute_difference_as_percent_of_the_mean_size": 3.1, "mean_absolute_difference_in_changes_between_members_as_percent_of_their_mean_size": 6.0}, "r²SCAN-D4 against ωB97M-V": {"on_each_member's_sign": {"agree": 3, "disagree": 0}, "on_each_pair's_order": {"agree": 3, "disagree": 0}, "mean_difference": -0.54, "mean_absolute_difference_as_percent_of_the_mean_size": 6.0, "mean_absolute_difference_in_changes_between_members_as_percent_of_their_mean_size": 16.3}, "B2GP-PLYP-D3(BJ) against ωB97M-V": {"on_each_member's_sign": {"agree": 3, "disagree": 0}, "on_each_pair's_order": {"agree": 3, "disagree": 0}, "mean_difference": -0.35, "mean_absolute_difference_as_percent_of_the_mean_size": 3.9, "mean_absolute_difference_in_changes_between_members_as_percent_of_their_mean_size": 19.7}, "CCSD(T) against ωB97M-V": {"on_each_member's_sign": {"agree": 3, "disagree": 0}, "on_each_pair's_order": {"agree": 3, "disagree": 0}, "mean_difference": -0.173, "mean_absolute_difference_as_percent_of_the_mean_size": 1.9, "mean_absolute_difference_in_changes_between_members_as_percent_of_their_mean_size": 12.0}}}, {"quantity": "the adiabatic ionisation energy, in eV", "methods_and_checks": ["Single points in PySCF, in a triple-zeta basis with diffuse functions (quadruple zeta for CCSD(T)), on ωB97X-D3(BJ) structures, with a shared spin–orbit shift and, unless the value is vertical, zero-point energy. A member may never have been made. Each ion has the lowest form that any start reached. Other isomers weren't searched for, and may lie lower. The check that follows covers only the members that are marked as within it. On 23 measured adiabatic ionisation energies of transition metals' compounds (small oxides, carbonyls, Cp compounds and three monofluorides), ωB97M-V is off by a mean of 0.22 eV (2.9%), which passes the limit of 5% that was set beforehand, as do its trends."], "members": [{"member": "RuMe4", "ωB97M-V": 7.48, "PBE0-D3(BJ)": 7.28, "r²SCAN-D4": 7.17, "B2GP-PLYP-D3(BJ)": 7.37, "CCSD(T)": 7.46}, {"member": "RuMeCl3", "note": "The methods disagree on the spin of RuMeCl3: the triplet is lower in r²SCAN-D4, by up to 0.02 eV. The relaxed RuMeCl3 is taken as the singlet in every method.", "ωB97M-V": 9.23, "PBE0-D3(BJ)": 8.93, "r²SCAN-D4": 8.68, "B2GP-PLYP-D3(BJ)": 8.87, "CCSD(T)": 9.06}, {"member": "RuCl4", "note": "The methods disagree on the spin of RuCl4: the quintet is lower in r²SCAN-D4, by up to 0.03 eV. The relaxed RuCl4 is taken as the singlet in every method.", "ωB97M-V": 9.84, "PBE0-D3(BJ)": 9.5, "r²SCAN-D4": 9.21, "B2GP-PLYP-D3(BJ)": 9.34, "CCSD(T)": 9.61}], "agreement": {"margin": 0.05, "all methods": {"on_each_member's_sign": {"agree": 3, "disagree": 0}, "on_each_pair's_order": {"agree": 3, "disagree": 0}}, "PBE0-D3(BJ) against ωB97M-V": {"on_each_member's_sign": {"agree": 3, "disagree": 0}, "on_each_pair's_order": {"agree": 3, "disagree": 0}, "mean_difference": -0.28, "mean_absolute_difference_as_percent_of_the_mean_size": 3.2, "mean_absolute_difference_in_changes_between_members_as_percent_of_their_mean_size": 5.9}, "r²SCAN-D4 against ωB97M-V": {"on_each_member's_sign": {"agree": 3, "disagree": 0}, "on_each_pair's_order": {"agree": 3, "disagree": 0}, "mean_difference": -0.497, "mean_absolute_difference_as_percent_of_the_mean_size": 5.6, "mean_absolute_difference_in_changes_between_members_as_percent_of_their_mean_size": 13.6}, "B2GP-PLYP-D3(BJ) against ωB97M-V": {"on_each_member's_sign": {"agree": 3, "disagree": 0}, "on_each_pair's_order": {"agree": 3, "disagree": 0}, "mean_difference": -0.323, "mean_absolute_difference_as_percent_of_the_mean_size": 3.7, "mean_absolute_difference_in_changes_between_members_as_percent_of_their_mean_size": 16.5}, "CCSD(T) against ωB97M-V": {"on_each_member's_sign": {"agree": 3, "disagree": 0}, "on_each_pair's_order": {"agree": 3, "disagree": 0}, "mean_difference": -0.14, "mean_absolute_difference_as_percent_of_the_mean_size": 1.6, "mean_absolute_difference_in_changes_between_members_as_percent_of_their_mean_size": 8.9}}}, {"quantity": "the adiabatic electron affinity, in eV", "methods_and_checks": ["Single points in PySCF, in a triple-zeta basis with diffuse functions (quadruple zeta for CCSD(T)), on ωB97X-D3(BJ) structures, with a shared spin–orbit shift and, unless the value is vertical, zero-point energy. A member may never have been made. Each ion has the lowest form that any start reached. Other isomers weren't searched for, and may lie lower. The check that follows covers only the members that are marked as within it. On 36 measured adiabatic electron affinities of transition metals' compounds (mostly oxides and carbonyls, with only two halides), ωB97M-V is off by a mean of 0.20 eV (9.8%), which passes the limit of 12% that was set beforehand, as do its trends."], "members": [{"member": "RuMe4", "ωB97M-V": 0.43, "PBE0-D3(BJ)": 0.24, "r²SCAN-D4": 0.14, "B2GP-PLYP-D3(BJ)": 0.15, "CCSD(T)": 0.37}, {"member": "RuMeCl3", "note": "The methods disagree on the spin of RuMeCl3: the triplet is lower in r²SCAN-D4, by up to 0.02 eV. The relaxed RuMeCl3 is taken as the singlet in every method. The methods disagree on the spin of RuMeCl3⁻: the quartet is lower in PBE0-D3(BJ) and r²SCAN-D4, by up to 0.11 eV. The relaxed RuMeCl3⁻ is taken as the doublet in every method. Its own record has more doubts.", "ωB97M-V": 3.38, "PBE0-D3(BJ)": 3.16, "r²SCAN-D4": 3.0, "B2GP-PLYP-D3(BJ)": 3.05, "CCSD(T)": 3.26}, {"member": "RuCl4", "note": "The methods disagree on the spin of RuCl4: the quintet is lower in r²SCAN-D4, by up to 0.03 eV. The relaxed RuCl4 is taken as the singlet in every method.", "ωB97M-V": 4.25, "PBE0-D3(BJ)": 4.12, "r²SCAN-D4": 4.01, "B2GP-PLYP-D3(BJ)": 3.94, "CCSD(T)": 4.25}], "agreement": {"margin": 0.05, "all methods": {"on_each_member's_sign": {"agree": 3, "disagree": 0}, "on_each_pair's_order": {"agree": 3, "disagree": 0}}, "PBE0-D3(BJ) against ωB97M-V": {"on_each_member's_sign": {"agree": 3, "disagree": 0}, "on_each_pair's_order": {"agree": 3, "disagree": 0}, "mean_difference": -0.18, "mean_absolute_difference_as_percent_of_the_mean_size": 6.7, "mean_absolute_difference_in_changes_between_members_as_percent_of_their_mean_size": 2.4}, "r²SCAN-D4 against ωB97M-V": {"on_each_member's_sign": {"agree": 3, "disagree": 0}, "on_each_pair's_order": {"agree": 3, "disagree": 0}, "mean_difference": -0.303, "mean_absolute_difference_as_percent_of_the_mean_size": 11.3, "mean_absolute_difference_in_changes_between_members_as_percent_of_their_mean_size": 3.7}, "B2GP-PLYP-D3(BJ) against ωB97M-V": {"on_each_member's_sign": {"agree": 3, "disagree": 0}, "on_each_pair's_order": {"agree": 3, "disagree": 0}, "mean_difference": -0.307, "mean_absolute_difference_as_percent_of_the_mean_size": 11.4, "mean_absolute_difference_in_changes_between_members_as_percent_of_their_mean_size": 1.3}, "CCSD(T) against ωB97M-V": {"on_each_member's_sign": {"agree": 3, "disagree": 0}, "on_each_pair's_order": {"agree": 3, "disagree": 0}, "mean_difference": -0.06, "mean_absolute_difference_as_percent_of_the_mean_size": 2.2, "mean_absolute_difference_in_changes_between_members_as_percent_of_their_mean_size": 3.1}}}, {"quantity": "the peak of the total cross section for ionisation by electrons, in Å²", "methods_and_checks": ["The binary-encounter-Bethe (BEB) model, on PySCF's Hartree–Fock orbitals with its threshold moved to DFT's ionisation energy, or on G₀W₀'s levels from ωB97X-D3(BJ). Both have core potentials beyond Ne. On 1 measured peak cross section of a transition metal's compound, BEB on Hartree–Fock's levels is off by 0.30 Å² (2.0%), but that is too few to judge."], "members": [{"member": "RuMe4", "BEB on Hartree–Fock's levels": 18.9, "BEB on G₀W₀'s levels": 21.1}, {"member": "RuMeCl3", "note": "The methods disagree on the spin of RuMeCl3: the triplet is lower in r²SCAN-D4, by up to 0.02 eV. The relaxed RuMeCl3 is taken as the singlet in every method.", "BEB on Hartree–Fock's levels": 16.6, "BEB on G₀W₀'s levels": 19.1}, {"member": "RuCl4", "note": "The methods disagree on the spin of RuCl4: the quintet is lower in r²SCAN-D4, by up to 0.03 eV. The relaxed RuCl4 is taken as the singlet in every method.", "BEB on Hartree–Fock's levels": 16.1, "BEB on G₀W₀'s levels": 18.7}], "agreement": {"BEB on G₀W₀'s levels against BEB on Hartree–Fock's levels": {"on_each_member's_sign": {"agree": 3, "disagree": 0}, "on_each_pair's_order": {"agree": 3, "disagree": 0}, "mean_difference": 2.43, "mean_absolute_difference_as_percent_of_the_mean_size": 14.1, "mean_absolute_difference_in_changes_between_members_as_percent_of_their_mean_size": 14.3}}}, {"quantity": "the mean static electronic polarisability, in Å³", "methods_and_checks": ["ωB97M-V without its VV10 term, in PySCF, with all electrons in x2c-TZVPPall and diffuse functions. The polarisability is the electronic part alone, from the dipole in small static fields. The check that follows covers only the members that are marked as within it. On 16 measured polarisabilities (of hydrides, halides, three metallocenes and OsO4), ωB97M-V is off by a mean of 0.31 Å³ (3.6%), which passes the limit of 6% that was set beforehand, as do its trends."], "members": [{"member": "RuMe4", "ωB97M-V": 14.9}, {"member": "RuMeCl3", "note": "The methods disagree on the spin of RuMeCl3: the triplet is lower in r²SCAN-D4, by up to 0.02 eV. The relaxed RuMeCl3 is taken as the singlet in every method.", "ωB97M-V": 15.2}, {"member": "RuCl4", "note": "The methods disagree on the spin of RuCl4: the quintet is lower in r²SCAN-D4, by up to 0.03 eV. The relaxed RuCl4 is taken as the singlet in every method.", "ωB97M-V": 15.6}]}]}